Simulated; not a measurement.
{"formula": "CdSe", "space_group": "P6_3mc", "property": "a dopant's or impurity's charge states, levels and formation energy", "of": {"defect": "Re on Cd's site"}, "series": ["Guests on Cd's site in CdSe (P6_3mc)", "Re on Cd's site in different crystals"], "results": {"r²SCAN+rVV10": {"method": {"name": "r²SCAN+rVV10 supercell at one k-point, searched from several starting structures in PBEsol, corrected for its size, and set against HSE06's band edges, with the energies of the states that are stable or nearly so from a larger supercell of 96 atoms at four k-points", "program": "VASP 6.6.1 for the supercells and the alignment of the band edges, and our DFT code for the host's permittivities, gap in HSE06 and competing phases, with our own scripts for the search, the relaxations and the size correction", "known_error": "As it's run here, against 33 measured levels of 4d and 5d metals on a site (21 in Si or Ge), this method was 0.18 eV off on average, or 14% of the gap (35% at worst), and mostly too high, where guessing mid-gap is 26% off. Any that it didn't find in the gap (5) count as at its edge. That passed our mark. The tests of the method as it's run here weren't blind: the calculation, and our rules for which values count, were refined after results on those cases had been seen, though nothing was fitted to them. Formation energies were checked only for 8 interstitial 3d metals in Si, and were 0.43 eV (16%) from measured ones on average, and mostly too low.", "formation_energies": "They are VASP's, all raised by 0.09 eV, which is our DFT code's difference from it on single points at a charge of +1, each with its own elements. That is because VASP's PAW files here are lighter."}, "values": {"host_band_gap_in_HSE06_eV": 1.58, "stable_charges": [3, 2, 1, 0], "transition_levels": [{"charges": "+3/+2", "above_valence_band_eV": 0.28, "below_conduction_band_eV": 1.31}, {"charges": "+2/+1", "above_valence_band_eV": 0.71, "below_conduction_band_eV": 0.87}, {"charges": "+1/0", "above_valence_band_eV": 1.43, "below_conduction_band_eV": 0.15}], "formation_energy_with_fermi_level_at_valence_band_top_eV": {"+4": 2.95, "+3": 2.2, "+2": 2.47, "+1": 3.19, "0": 4.62}, "formation_energy_with_fermi_level_in_mid_gap_eV": 3.98, "growth_for_these_energies": {"chemical_potentials_from_elements_at_0_K_eV": {"Re": 0.0, "Cd": 0.0}}, "unpaired_electrons": {"+3": 2, "+2": null, "+1": 0, "0": 5}, "capture_of_a_carrier": {"check_of_the_relaxation_energy": {"method": "r²SCAN+rVV10 in VASP, on its own structures, corrected for each cell's size", "in_the_first_supercell_at_one_k_point_eV": 0.18, "in_96_atoms_with_four_k_points_eV": 0.2}, "charge_before": 2, "captures": "electron", "zero_phonon_line_eV": 0.87, "relaxation_energy_eV": 0.18, "mean_phonon_energy_meV": 19, "huang_rhys_factor": 9.5, "classical_barrier_to_nonradiative_capture_eV": 0.66, "emission_peak_if_radiative_eV": 0.69, "emission_width_at_300_K_eV": 0.23}}, "bader_charges": {"method": "Bader's partition of r²SCAN+rVV10's density in our DFT code, on VASP's structures and spins, in units of e. They are usually much smaller than formal charges.", "by_the_cell's_charge": {"+3": {"guest": 1.07, "atom_that_it_replaces": 0.82, "nearest_neighbours": [{"element": "Se", "count": 4, "mean_charge": -0.59, "in_the_perfect_crystal": -0.82}]}, "+2": {"guest": 0.97, "atom_that_it_replaces": 0.82, "nearest_neighbours": [{"element": "Se", "count": 4, "mean_charge": -0.65, "in_the_perfect_crystal": -0.82}]}, "+1": {"guest": 0.84, "atom_that_it_replaces": 0.82, "nearest_neighbours": [{"element": "Se", "count": 4, "mean_charge": -0.7, "in_the_perfect_crystal": -0.82}]}, "0": {"guest": 0.76, "atom_that_it_replaces": 0.82, "nearest_neighbours": [{"element": "Se", "count": 4, "mean_charge": -0.8, "in_the_perfect_crystal": -0.82}]}}}, "second_code": {"method": "Our DFT code repeated the stable states in r²SCAN+rVV10 as single points on VASP's structures and spins, with its own PAW files and its own energies of the elements. It then searched each for a lower electronic state, with the spin free and the atoms held. The structures, the band edges, any change in a larger supercell and any hydrogen-like estimate are taken from the first calculation, so those aren't checked.", "levels_above_valence_band": {"(+3/+2)": {"VASP_eV": 0.28, "dft_eV": 0.31, "difference_as_percent_of_the_gap": 2.3}, "(+2/+1)": {"VASP_eV": 0.71, "dft_eV": 0.76, "difference_as_percent_of_the_gap": 2.9}, "(+1/0)": {"VASP_eV": 1.43, "dft_eV": 1.41, "difference_as_percent_of_the_gap": -1.2}}, "formation_energy_from_the_elements_in_mid_gap": {"VASP_eV": 3.89, "dft_eV": 3.98, "difference_as_percent": 2.4}, "search_by_charge": {"+3": "It found no state more than 0.05 eV lower.", "+2": "It found no state more than 0.05 eV lower.", "+1": "It found no state more than 0.05 eV lower.", "0": "It found no state more than 0.05 eV lower."}}, "g0w0": {"method": "Our DFT code ran G₀W₀ from r²SCAN, without spin–orbit coupling, on the host's own cell, with a k-mesh of 4×4×3, and on the defect's closed shells, with the supercell's 48 sites and one k-point. A closed shell's quasiparticle gives the level with the atoms held, and our own code corrects that for the cell's size, taking its charge as a point. VASP's energy of the relaxation that follows is added where an electron leaves, and subtracted where one arrives. A level that takes several electrons at once is the mean of its steps. These levels weren't converged in the cell's size or checked against measurements, and a d or f level can depend strongly on the functional from which G₀W₀ starts.", "host's_gap_eV": 1.81, "levels": {"(+2/+1)": {"r²SCAN+rVV10's_level_as_percent_of_HSE06's_gap": 45, "G₀W₀'s_level_above_its_valence_band_eV": 0.94, "as_percent_of_its_gap": 52, "steps": [{"from_charge": 1, "to_charge": 2, "G₀W₀'s_level_with_the_atoms_held_eV": 0.75, "r²SCAN+rVV10's_relaxation_energy_eV": 0.22, "change_in_a_larger_supercell_eV": -0.03}]}}}}, "HSE06": {"method": {"name": "HSE06 supercell at one k-point, with the atoms relaxed from where r²SCAN+rVV10 left them after a search in PBEsol, and also from where the other hybrid did, and corrected for its size, with r²SCAN+rVV10's changes of energy in a larger supercell of 96 atoms at four k-points", "program": "Our DFT code, after the semilocal runs in VASP 6.6.1, with our own scripts for the search, the relaxations and the size correction", "known_error": "As it's run here, against 33 measured levels of 4d and 5d metals on a site (21 in Si or Ge), this method was 0.12 eV off on average, or 10% of the gap (32% at worst), and mostly too high, where guessing mid-gap is 26% off. Any that it didn't find in the gap (6) count as at its edge. That passed our mark. The tests of the method as it's run here weren't blind: the calculation, and our rules for which values count, were refined after results on those cases had been seen, though nothing was fitted to them."}, "values": {"host_band_gap_eV": 1.58, "stable_charges": [3, 2, 1, 0], "transition_levels": [{"charges": "+3/+2", "above_valence_band_eV": 0.19, "below_conduction_band_eV": 1.4}, {"charges": "+2/+1", "above_valence_band_eV": 0.67, "below_conduction_band_eV": 0.91}, {"charges": "+1/0", "above_valence_band_eV": 1.25, "below_conduction_band_eV": 0.33}], "capture_of_a_carrier": {"check_of_the_relaxation_energy": {"method": "r²SCAN+rVV10 in VASP, on its own structures, corrected for each cell's size", "in_the_first_supercell_at_one_k_point_eV": 0.18, "in_96_atoms_with_four_k_points_eV": 0.2}, "charge_before": 2, "captures": "electron", "zero_phonon_line_eV": 0.91, "relaxation_energy_eV": 0.22, "mean_phonon_energy_meV": 22, "huang_rhys_factor": 10.1, "classical_barrier_to_nonradiative_capture_eV": 0.54, "emission_peak_if_radiative_eV": 0.69, "emission_width_at_300_K_eV": 0.26}}}, "DD-RSH-CAM": {"method": {"name": "DD-RSH-CAM supercell at one k-point, with the atoms relaxed from where r²SCAN+rVV10 left them after a search in PBEsol, and corrected for its size, with r²SCAN+rVV10's changes of energy in a larger supercell of 96 atoms at four k-points", "program": "Our DFT code, after the semilocal runs in VASP 6.6.1, with our own scripts for the search, the relaxations and the size correction", "known_error": "As it's run here, against 31 measured levels of 4d and 5d metals on a site (21 in Si or Ge), this method was 0.17 eV off on average, or 13% of the gap (32% at worst), and mostly too high, where guessing mid-gap is 25% off. Any that it didn't find in the gap (6) count as at its edge. That passed our mark. It gave no value for 2 more. The tests of the method as it's run here weren't blind: the calculation, and our rules for which values count, were refined after results on those cases had been seen, though nothing was fitted to them."}, "values": {"host_band_gap_eV": 2.1, "stable_charges": [3, 2, 1, 0], "transition_levels": [{"charges": "+3/+2", "above_valence_band_eV": 0.38, "below_conduction_band_eV": 1.72}, {"charges": "+2/+1", "above_valence_band_eV": 0.74, "below_conduction_band_eV": 1.36}, {"charges": "+1/0", "above_valence_band_eV": 1.25, "below_conduction_band_eV": 0.86}], "capture_of_a_carrier": {"charge_before": 0, "captures": "hole", "zero_phonon_line_eV": 1.25, "relaxation_energy_eV": 0.49, "mean_phonon_energy_meV": 19, "huang_rhys_factor": 26.3, "classical_barrier_to_nonradiative_capture_eV": 0.29, "emission_peak_if_radiative_eV": 0.75, "emission_width_at_300_K_eV": 0.38}}}}, "agreement": "The functionals r²SCAN+rVV10, HSE06 and DD-RSH-CAM agree that this defect can turn positive (a donor level), and that it is stable at a charge of +3, +2, +1 and 0. A level counts here however deep it is, and needn't dope the crystal. Of the levels that can be compared, (+1/0) differs most: r²SCAN+rVV10, HSE06 and DD-RSH-CAM put it 91%, 79% and 60% of the way up their gaps, and differ by 31% of the gap. These results aren't independent: the hybrids start from r²SCAN+rVV10's structures and spins, or from each other's, and try no other charge, and r²SCAN+rVV10 takes HSE06's band edges. At a charge of +1 their spins differ, with a net moment of 0 μB in r²SCAN+rVV10, 0 μB in HSE06 and 4 μB in DD-RSH-CAM.", "formation_energy_from_the_elements_in_mid_gap": {"about": "The guest comes from its element at 0 K, and any atom that it replaces returns to its own, so no compound limits their chemical potentials. The Fermi level is in the middle of HSE06's gap, and each method has its own lowest charge there. The elements have r²SCAN's structures and magnetic orders in each method, but for weak moments and moves worth under 0.05 eV, and any change that r²SCAN found in a larger supercell is added in each. Unless it's noted otherwise, the r²SCAN and rev-vdW-DF2 values are VASP's, shifted by our DFT code's difference from it on single points in r²SCAN. The HSE06 value comes from the same code and supercells as its levels, with no dispersion forces. The rev-vdW-DF2 value comes from single points in VASP on r²SCAN's structures and spins, at each charge within 0.5 eV of the lowest in r²SCAN. HSE06's and rev-vdW-DF2's formation energies haven't been checked against measurements. HSE06's value rests on elemental Re, and a hybrid is poorly suited to a metal with partly filled d bands.", "r²SCAN+rVV10": {"program": "VASP, shifted towards our DFT code", "charge": 1, "energy_eV": 3.98}, "HSE06": {"program": "our DFT code", "charge": 1, "energy_eV": 3.68, "by_charge_with_fermi_level_at_valence_band_top_eV": {"+3": 2.03, "+2": 2.22, "+1": 2.89, "0": 4.14}}, "rev-vdW-DF2": {"program": "VASP, shifted towards our DFT code", "charge": 1, "energy_eV": 3.82}, "agreement": {"on_the_sign": "they agree", "spread_eV": 0.3, "spread_as_percent_of_the_mean_size": 8}}, "explaining_quantities": {"about": "These are for the first supercell, and the charges that came out stable, except those whose energy is only an estimate. Each functional relaxes from the last one's structure, and stops once it's predicted to gain under 8 meV more (16 in r²SCAN, after its first step), so distances may be a few hundredths of an Å off its own minimum, or still the last one's. One k-point can split bonds that should be equal, by as much as 6% for a soft centre in a narrow gap, and so a splitting of that size doesn't show a real distortion. A guest's move off its site may be false too. Orbitals are Kohn–Sham ones at the supercell's one k-point, which misses the band edges, and count from that functional's own valence-band top with no correction for the cell's charge, so they aren't transition levels. The nearest atoms needn't all be bonded.", "host_band_edges_on_r²SCAN+rVV10's_structure_with_the_mean_potentials_aligned": {"r²SCAN+rVV10": {"valence_band_top_eV": 0.0, "conduction_band_bottom_eV": 1.07}, "HSE06": {"valence_band_top_eV": -0.29, "conduction_band_bottom_eV": 1.3}}, "host_static_permittivity_in_r²SCAN_principal_values": [9.4, 9.4, 9.9], "r²SCAN+rVV10": {"moments_and_shares": "within VASP's atomic spheres", "nearest_atoms_of_the_replaced_atom_Å": {"Se": [2.64, 2.64, 2.64, 2.65]}, "by_charge": {"+3": {"nearest_atoms_Å": {"Se": [2.37, 2.37, 2.38, 2.38]}, "guest_off_its_site_Å": 0.02, "largest_move_of_a_host_atom_Å": 0.28, "the_cell's_moment_μB": 2, "moment_on_the_guest_μB": 1.4, "highest_filled_orbital": {"eV": -0.24, "percent_on_the_guest": 32}, "lowest_empty_orbital": {"eV": 0.77, "percent_on_the_guest": 68}}, "+2": {"is_settled": false, "nearest_atoms_Å": {"Se": [2.39, 2.4, 2.4, 2.41]}, "guest_off_its_site_Å": 0.01, "largest_move_of_a_host_atom_Å": 0.25, "the_cell's_moment_μB": 1, "moment_on_the_guest_μB": 0.74, "highest_filled_orbital": {"eV": 0.59, "percent_on_the_guest": 68}, "lowest_empty_orbital": {"eV": 0.95, "percent_on_the_guest": 70}}, "+1": {"nearest_atoms_Å": {"Se": [2.42, 2.42, 2.42, 2.44]}, "guest_off_its_site_Å": 0.04, "largest_move_of_a_host_atom_Å": 0.25, "the_cell's_moment_μB": 0, "highest_filled_orbital": {"eV": 0.81, "percent_on_the_guest": 70}, "lowest_empty_orbital": {"eV": 1.67, "percent_on_the_guest": 46}}, "0": {"nearest_atoms_Å": {"Se": [2.56, 2.57, 2.57, 2.57]}, "guest_off_its_site_Å": 0.03, "largest_move_of_a_host_atom_Å": 0.09, "the_cell's_moment_μB": 5, "moment_on_the_guest_μB": 3.7, "highest_filled_orbital": {"eV": 0.96, "percent_on_the_guest": 59}, "lowest_empty_orbital": {"eV": 2.07, "percent_on_the_guest": 12}}}}, "HSE06": {"moments_and_shares": "Hirshfeld's and Voronoi's, in our DFT code", "nearest_atoms_of_the_replaced_atom_Å": {"Se": [2.64, 2.64, 2.64, 2.65]}, "by_charge": {"+3": {"nearest_atoms_Å": {"Se": [2.34, 2.34, 2.35, 2.35]}, "guest_off_its_site_Å": 0.02, "largest_move_of_a_host_atom_Å": 0.31, "the_cell's_moment_μB": 2, "moment_on_the_guest_μB": 1.3, "highest_filled_orbital": {"eV": -0.26, "percent_on_the_guest": 19}, "lowest_empty_orbital": {"eV": 1.37, "percent_on_the_guest": 50}}, "+2": {"nearest_atoms_Å": {"Se": [2.38, 2.38, 2.39, 2.4]}, "guest_off_its_site_Å": 0.02, "largest_move_of_a_host_atom_Å": 0.26, "the_cell's_moment_μB": 1, "moment_on_the_guest_μB": 0.71, "highest_filled_orbital": {"eV": 0.43, "percent_on_the_guest": 47}, "lowest_empty_orbital": {"eV": 1.6, "percent_on_the_guest": 54}}, "+1": {"no_atom_moved_in_this_functional": true, "nearest_atoms_Å": {"Se": [2.42, 2.42, 2.42, 2.44]}, "guest_off_its_site_Å": 0.04, "largest_move_of_a_host_atom_Å": 0.25, "the_cell's_moment_μB": 0, "highest_filled_orbital": {"eV": 0.66, "percent_on_the_guest": 52}, "lowest_empty_orbital": {"eV": 2.27, "percent_on_the_guest": 27}}, "0": {"nearest_atoms_Å": {"Se": [2.58, 2.59, 2.59, 2.59]}, "guest_off_its_site_Å": 0.03, "largest_move_of_a_host_atom_Å": 0.07, "the_cell's_moment_μB": 5, "moment_on_the_guest_μB": 3.91, "highest_filled_orbital": {"eV": 0.83, "percent_on_the_guest": 43}, "lowest_empty_orbital": {"eV": 2.63, "percent_on_the_guest": 5}}}}, "DD-RSH-CAM": {"moments_and_shares": "Hirshfeld's and Voronoi's, in our DFT code", "nearest_atoms_of_the_replaced_atom_Å": {"Se": [2.64, 2.64, 2.64, 2.65]}, "by_charge": {"+3": {"nearest_atoms_Å": {"Se": [2.35, 2.35, 2.36, 2.36]}, "guest_off_its_site_Å": 0.02, "largest_move_of_a_host_atom_Å": 0.3, "the_cell's_moment_μB": 2, "moment_on_the_guest_μB": 1.43, "highest_filled_orbital": {"eV": -0.35, "percent_on_the_guest": 6}, "lowest_empty_orbital": {"eV": 1.9, "percent_on_the_guest": 51}}, "+2": {"nearest_atoms_Å": {"Se": [2.37, 2.37, 2.38, 2.39]}, "guest_off_its_site_Å": 0.01, "largest_move_of_a_host_atom_Å": 0.27, "the_cell's_moment_μB": 1, "moment_on_the_guest_μB": 0.75, "highest_filled_orbital": {"eV": 0.32, "percent_on_the_guest": 44}, "lowest_empty_orbital": {"eV": 2.12, "percent_on_the_guest": 54}}, "+1": {"nearest_atoms_Å": {"Se": [2.49, 2.49, 2.5, 2.52]}, "guest_off_its_site_Å": 0.03, "largest_move_of_a_host_atom_Å": 0.24, "the_cell's_moment_μB": 4, "moment_on_the_guest_μB": 3.16, "highest_filled_orbital": {"eV": 0.45, "percent_on_the_guest": 33}, "lowest_empty_orbital": {"eV": 2.2, "percent_on_the_guest": 45}}, "0": {"nearest_atoms_Å": {"Se": [2.6, 2.6, 2.61, 2.61]}, "guest_off_its_site_Å": 0.03, "largest_move_of_a_host_atom_Å": 0.05, "the_cell's_moment_μB": 5, "moment_on_the_guest_μB": 4.04, "highest_filled_orbital": {"eV": 0.67, "percent_on_the_guest": 37}, "lowest_empty_orbital": {"eV": 3.17, "percent_on_the_guest": 4}}}}}, "structure": {"host": {"relaxed_in": "r²SCAN+rVV10", "relaxed_by": "our DFT code", "cell": {"a": 4.316, "c": 7.043}, "sites": [["Cd", "2b", "1/3", "2/3", 0], ["Se", "2b", "1/3", "2/3", 0.3757]], "starting_structure": "a measured one from the Crystallography Open Database"}, "defect_in_r²SCAN+rVV10": {"supercell_vectors_Å": [[8.633, 0.0, -7.043], [-4.316, 7.476, -7.043], [4.316, 7.476, 7.043]], "the_16_nearest_atoms_from_the_guest_by_charge_Å": {"+3": [["Se", 0.02, 2.24, -0.78], ["Se", 1.95, -1.12, -0.77], ["Se", -1.95, -1.12, -0.78], ["Se", 0.02, -0.01, 2.38], ["Cd", -2.21, -1.31, 3.54], ["Cd", -2.13, -1.23, -3.61], ["Cd", 0.03, 2.46, -3.62], ["Cd", -0.01, 2.59, 3.53], ["Cd", 2.15, -1.24, -3.61], ["Cd", -4.38, 0.07, 0.08], ["Cd", -2.13, -3.84, 0.02], ["Cd", -2.25, 3.78, 0.01], ["Cd", 2.28, -1.28, 3.54], ["Cd", 2.15, -3.85, 0.08], ["Cd", 2.28, 3.78, 0.08], ["Cd", 4.41, 0.08, 0.02]], "+2, not settled": [["Se", 1.96, -1.15, -0.76], ["Se", 0.0, 2.27, -0.78], ["Se", -1.97, -1.12, -0.79], ["Se", -0.01, 0.0, 2.41], ["Cd", -2.13, -1.22, -3.54], ["Cd", 0.03, 2.45, -3.55], ["Cd", 2.13, -1.23, -3.56], ["Cd", -2.17, -1.28, 3.52], ["Cd", -0.01, 2.55, 3.51], ["Cd", -4.34, 0.04, 0.08], ["Cd", 4.35, 0.06, 0.0], ["Cd", 2.23, -1.25, 3.52], ["Cd", 2.13, -3.79, 0.08], ["Cd", -2.22, 3.74, 0.0], ["Cd", 2.23, 3.75, 0.07], ["Cd", -2.14, -3.8, 0.02]], "+1": [["Se", 1.99, -1.15, -0.76], ["Se", 0.01, 2.29, -0.77], ["Se", -1.99, -1.14, -0.78], ["Se", 0.01, 0.01, 2.44], ["Cd", 0.03, 2.46, -3.48], ["Cd", 2.14, -1.23, -3.48], ["Cd", -2.12, -1.21, -3.5], ["Cd", -4.29, 0.03, 0.08], ["Cd", -2.13, -1.24, 3.52], ["Cd", -2.12, -3.75, 0.03], ["Cd", 2.17, -1.23, 3.51], ["Cd", 2.2, 3.71, 0.08], ["Cd", 2.14, -3.75, 0.09], ["Cd", -2.18, 3.73, 0.02], ["Cd", 0.0, 2.51, 3.52], ["Cd", 4.32, 0.03, 0.03]], "0": [["Se", 0.01, 0.0, 2.56], ["Se", 2.11, -1.19, -0.87], ["Se", -2.1, -1.21, -0.86], ["Se", 0.02, 2.42, -0.88], ["Cd", -2.14, -1.24, 3.5], ["Cd", 0.02, 2.49, 3.49], ["Cd", 2.16, -3.71, -0.01], ["Cd", -2.13, 3.73, -0.04], ["Cd", 2.18, -1.22, 3.5], ["Cd", -2.14, -1.23, -3.52], ["Cd", -4.31, 0.0, -0.01], ["Cd", -2.15, -3.73, -0.03], ["Cd", 2.16, 3.74, -0.01], ["Cd", 2.17, -1.22, -3.53], ["Cd", 4.33, 0.01, -0.03], ["Cd", 0.02, 2.51, -3.55]]}}}, "notes": {"on all the methods": ["Charges from +5 to −1 were calculated, in a supercell of 48 atoms whose images lie 11.1 Å apart. There, at one mean-value k-point, away from Γ, VASP relaxed 48 defect structures with PBEsol, and then, with r²SCAN+rVV10, the best at each charge that the defect held. A relaxation stops, often at its first step in the second functional, once it is predicted to gain under 4 meV more in the first or 8 meV in the second (16 after its first step), and that gain is counted. One that runs out of steps may have up to 50 meV left. The size correction (after Kumagai and Oba) uses a static permittivity of 9.4 to 10.0 by axis. Of the structures in PBEsol, 16 began from random distortions, at charges of +3, +2, +1 and 0. Where PBEsol left other forms near the best there, the lowest few were relaxed in r²SCAN+rVV10 too. That stage found no clearly lower state that is counted.", "Only the nearest neighbours are listed, so longer bonds may be left out.", "Every value leaves out spin–orbit coupling, which in r²SCAN+rVV10 narrows the host's gap by 0.12 eV (11%). It is strong in the 5d shell of Re, so any level or spin that involves that shell is less sure.", "The host was relaxed with its symmetry kept. On a coarser k-mesh that both codes took, VASP's gap with the supercell's PAW files differs from our DFT code's in HSE06 by −0.005 eV (−0.3%), and in DD-RSH-CAM by +0.011 eV (+0.5%).", "DD-RSH-CAM's share of exact exchange comes from the electronic permittivity in r²SCAN, and wasn't made self-consistent. Fitted to the screening in the random-phase approximation on r²SCAN's bands, its inverse range is 1.19 Å⁻¹.", "The search can still miss a lower structure. In 91 settled defects of a random sample, twelve further random starting structures at each charge that they held lowered the least energy at some Fermi level by over 0.1 eV in 11, in r²SCAN's first supercell. The median of those falls was 0.4 eV (17% of the gap), and the largest 1.9 eV. Counting unstable charges too, 27 of 424 states fell by over 0.1 eV. This record's values include no such further random structures.", "To scale any error here, 0.1 eV is 6.3% of this crystal's gap in HSE06. The tests and other runs of ours that the methods' notes cite mostly used earlier builds of the programs."], "on r²SCAN+rVV10": ["Aligned by the mean electrostatic potential, HSE06's valence-band top lies 0.29 eV below r²SCAN+rVV10's, and its conduction-band bottom 0.22 eV above r²SCAN+rVV10's, whose gap is 1.07 eV with the supercell's settings. Unless it is said below, a deep level stays put while those edges move, so its depth changes by that edge's shift.", "With r²SCAN+rVV10, VASP also relaxed the states that are stable or nearly so in a larger supercell, of 96 atoms whose images lie 14.1 Å apart, and corrected them likewise. That changed their energies by +0.05 eV at +3, +0.04 eV at +2, +0.01 eV at +1 and 0.00 eV at 0. In that cell they and the perfect crystal were last relaxed with four k-points in place of one, which by itself changed their energies by up to 0.01 eV. The results include those changes, while the structures and the relaxation that follows a capture are the first cell's. Any other charge takes the change of the nearest one that was repeated. Counting from the valence-band top, the first cell alone gave (+3/+2) at 0.28 eV; (+2/+1) at 0.74 eV; (+1/0) at 1.45 eV.", "At a charge of +3, with two unpaired electrons and 82% of the atoms' spin on one Re, it has 4 Se at 2.38 Å, where Cd had 4 Se at 2.64 Å. At a charge of +2, with one unpaired electron and 85% of the atoms' spin on one Re, it has 4 Se at 2.40 Å, where Cd had 4 Se at 2.64 Å. At a charge of +1, it has 4 Se at 2.42 Å, where Cd had 4 Se at 2.64 Å. At a charge of 0, with five unpaired electrons and 90% of the atoms' spin on one Re, it has 4 Se at 2.57 Å, where Cd had 4 Se at 2.64 Å.", "At a charge of +2 the defect can capture an electron from the conduction-band bottom, which frees 0.87 eV. The atoms then move, by 2.1 amu^½ Å in mass-weighted distance, and give 0.18 eV to phonons, so the emission peaks at 0.69 eV. Of that relaxation, 0.07 eV is the correction for the cell's size, mostly for the ions' polarisation beyond it. The motion and its forces are only those within the cell. By the forces that set off that motion, the phonons' mean energy is 19 meV, and so the Huang–Rhys factor is 9.5. That makes the band 0.14 eV wide at half its height in the cold, and 0.23 eV at 300 K. The two states' parabolas cross 0.66 eV up, which is the classical barrier to capture without light. Any error in HSE06's gap passes into these energies. Stiff modes rule the phonons' mean energy, so the Huang–Rhys factor is a lower bound. This isn't the light of a transition within Re's own d or f shells, which wasn't calculated. In our tests of an earlier version of this method in GaN, emission peaks were 0.15 to 0.9 eV too low, or 4 to 26% of its gap.", "Where Re has a partly filled d or f shell, its levels are less sure, since r²SCAN misplaces such a shell. The spin isn't settled, since in the first supercell, with three unpaired electrons the charge of +2 lies only about 0.12 eV higher than with one. That near the valence-band top, and at so high a charge, (+3/+2) may not lie in the gap at all, given the error of the correction for the cell's size.", "With the Fermi level at the valence-band top, the formation energy is 3.95 eV at a charge of +5 and 7.34 eV at −1. By these runs those charges are never stable, and in a larger cell the defect may not keep them.", "At a charge of +4, where it isn't stable, the last carriers may be the band's own, which only so small a cell holds near the defect. The size correction reaches 2.5 eV in the first supercell, so the energy at a charge of +4 is less sure. The level (+3/+2) lies inside r²SCAN's own valence band, and would leave the gap if it moved with that edge to HSE06's.", "The formation energies count from the elements at 0 K, and not from a real growth, since a compound that limits that is held out so that predictions can be checked on it. So they don't tell how readily the defect forms, and may be below zero."], "on HSE06": ["Our DFT code then relaxed the perfect cell and twelve of the defect's structures in HSE06, on the same lattice but without dispersion forces. The perfect cell's atoms hardly moved. The valence-band top and the gap of 1.58 eV are HSE06's by our DFT code for the crystal's own cell, whose atoms were relaxed likewise, but on a k-mesh and with its symmetry kept. That hardly changed the gap.", "At each structure's end our DFT code searched for a lower electronic state, with the net spin free. The atoms were held in that search, so it can miss a state that is lower only once they have moved. At a charge of −1 it found a state 0.20 eV lower, with a net moment of 4.0 μB, which isn't counted, since a carrier is in a band or a wide orbital there, which gains too much by exchange with itself in so small a cell.", "At a charge of +1 the defect was also relaxed from the structure and spin that it has in DD-RSH-CAM, which gave no clearly lower state that it holds tightly.", "With r²SCAN+rVV10, VASP also relaxed the states that are stable or nearly so in a larger supercell, of 96 atoms whose images lie 14.1 Å apart, and corrected them likewise. That changed their energies by +0.05 eV at +3, +0.04 eV at +2, +0.01 eV at +1 and 0.00 eV at 0. In that cell they and the perfect crystal were last relaxed with four k-points in place of one, which by itself changed their energies by up to 0.01 eV. HSE06 wasn't run in that cell, and its energies at those charges are given the same changes. Any other charge takes the change of the nearest one that was repeated.", "As the Fermi level rises through the gap, the defect's charge goes from +3 to +2, then +1, then 0. (+3/+2) lies 0.19 eV above the valence-band top and 1.40 eV below the conduction-band bottom. (+2/+1) lies 0.67 eV above the valence-band top and 0.91 eV below the conduction-band bottom. (+1/0) lies 1.25 eV above the valence-band top and 0.33 eV below the conduction-band bottom. No negative state was found to be stable in the gap.", "Counting from the valence-band top, the study from r²SCAN+rVV10's energies, in the same gap, has (+3/+2) at 0.28 eV; (+2/+1) at 0.71 eV; (+1/0) at 1.43 eV.", "At a charge of +3, with two unpaired electrons and 65% of the atoms' spin on one Re, it has 4 Se at 2.35 Å, where Cd had 4 Se at 2.64 Å. At a charge of +2, with one unpaired electron and 71% of the atoms' spin on one Re, it has 4 Se at 2.39 Å, where Cd had 4 Se at 2.64 Å. At a charge of +1, it has 4 Se at 2.42 Å, where Cd had 4 Se at 2.64 Å. At a charge of 0, with five unpaired electrons and 78% of the atoms' spin on one Re, it has 4 Se at 2.59 Å, where Cd had 4 Se at 2.64 Å.", "The defect's own relaxation in HSE06 gained 0.06 eV at +5, 0.04 eV at +4, 0.02 eV at +3, 0.01 eV at +2, 0.00 eV at +1, 0.01 eV at 0 and 0.01 eV at −1.", "At a charge of +2 the defect can capture an electron from the conduction-band bottom, which frees 0.91 eV. The atoms then move, by 2.3 amu^½ Å in mass-weighted distance, and give 0.22 eV to phonons, so the emission peaks at 0.69 eV. Of that relaxation, 0.07 eV is the correction for the cell's size, mostly for the ions' polarisation beyond it. The motion and its forces are only those within the cell. By the forces that set off that motion, the phonons' mean energy is 22 meV, and so the Huang–Rhys factor is 10. That makes the band 0.16 eV wide at half its height in the cold, and 0.26 eV at 300 K. The two states' parabolas cross 0.54 eV up, which is the classical barrier to capture without light. Any error in HSE06's gap passes into these energies. Stiff modes rule the phonons' mean energy, so the Huang–Rhys factor is a lower bound. This isn't the light of a transition within Re's own d or f shells, which wasn't calculated. This hybrid's light, as it's calculated here, wasn't checked against measurement.", "Where Re has a partly filled d or f shell, its levels are less sure, since its starting structures and spins come from semilocal functionals, and a hybrid too can misplace such a shell. That near the valence-band top, and at so high a charge, (+3/+2) may not lie in the gap at all, given the error of the correction for the cell's size."], "on DD-RSH-CAM": ["Our DFT code then relaxed the perfect cell and eleven of the defect's structures in DD-RSH-CAM, on the same lattice but without dispersion forces. The perfect cell's atoms hardly moved. The valence-band top and the gap of 2.10 eV are DD-RSH-CAM's by our DFT code for the crystal's own cell, whose atoms were relaxed likewise, but on a k-mesh and with its symmetry kept. That hardly changed the gap. DD-RSH-CAM's share of exact exchange falls from 100% at short range to 16% at long range, which is the inverse of the crystal's electronic permittivity, and is half way between at 0.4 Å.", "At each structure's end our DFT code searched for a lower electronic state, with the net spin free. The atoms were held in that search, so it can miss a state that is lower only once they have moved. At a charge of +1 the state that counts is that search's, with four unpaired electrons, and lies 0.35 eV below the state with two unpaired electrons from which the search began, which is part of its gain on relaxing. At a charge of −1 it found a state 0.49 eV lower, with a net moment of 4.0 μB, which isn't counted, since a carrier is in a band or a wide orbital there, which gains too much by exchange with itself in so small a cell.", "With r²SCAN+rVV10, VASP also relaxed the states that are stable or nearly so in a larger supercell, of 96 atoms whose images lie 14.1 Å apart, and corrected them likewise. That changed their energies by +0.05 eV at +3, +0.04 eV at +2, +0.01 eV at +1 and 0.00 eV at 0. In that cell they and the perfect crystal were last relaxed with four k-points in place of one, which by itself changed their energies by up to 0.01 eV. DD-RSH-CAM wasn't run in that cell, and its energies at those charges are given the same changes. Any other charge takes the change of the nearest one that was repeated.", "As the Fermi level rises through the gap, the defect's charge goes from +3 to +2, then +1, then 0. (+3/+2) lies 0.38 eV above the valence-band top and 1.72 eV below the conduction-band bottom. (+2/+1) lies 0.74 eV above the valence-band top and 1.36 eV below the conduction-band bottom. (+1/0) lies 1.25 eV above the valence-band top and 0.86 eV below the conduction-band bottom. No negative state was found to be stable in the gap.", "Counting from the valence-band top, the study from r²SCAN+rVV10's energies, in HSE06's gap of 1.6 eV, has (+3/+2) at 0.28 eV; (+2/+1) at 0.71 eV; (+1/0) at 1.43 eV. That puts (+3/+2) 1.31 eV, (+2/+1) 0.87 eV and (+1/0) 0.15 eV below HSE06's conduction-band bottom.", "At a charge of +3, with two unpaired electrons and 71% of the atoms' spin on one Re, it has 4 Se at 2.35 Å, where Cd had 4 Se at 2.64 Å. At a charge of +2, with one unpaired electron and 75% of the atoms' spin on one Re, it has 4 Se at 2.38 Å, where Cd had 4 Se at 2.64 Å. At a charge of +1, with four unpaired electrons and 79% of the atoms' spin on one Re, it has 4 Se at 2.49 to 2.52 Å, where Cd had 4 Se at 2.64 Å. At a charge of 0, with five unpaired electrons and 81% of the atoms' spin on one Re, it has 4 Se at 2.60 Å, where Cd had 4 Se at 2.64 Å.", "The defect's own relaxation in DD-RSH-CAM gained 0.08 eV at +5, 0.05 eV at +4, 0.03 eV at +3, 0.01 eV at +2, 0.37 eV at +1, 0.02 eV at 0 and 0.02 eV at −1.", "At a charge of 0 the defect can capture a hole from the valence-band top, which frees 1.25 eV. The atoms then move, by 5.9 amu^½ Å in mass-weighted distance, and give 0.49 eV to phonons, so the emission peaks at 0.75 eV. Of that relaxation, 0.09 eV is the correction for the cell's size, mostly for the ions' polarisation beyond it. The motion and its forces are only those within the cell. By the forces that set off that motion, the phonons' mean energy is 19 meV, and so the Huang–Rhys factor is 26. That makes the band 0.23 eV wide at half its height in the cold, and 0.38 eV at 300 K. The two states' parabolas cross 0.29 eV up, which is the classical barrier to capture without light. Any error in DD-RSH-CAM's gap passes into these energies. Stiff modes rule the phonons' mean energy, so the Huang–Rhys factor is a lower bound. This isn't the light of a transition within Re's own d or f shells, which wasn't calculated. This hybrid's light, as it's calculated here, wasn't checked against measurement. This capture's relaxation rests on one k-point in the first supercell, and has no usable check on more. ", "Where Re has a partly filled d or f shell, its levels are less sure, since its starting structures and spins come from semilocal functionals, and a hybrid too can misplace such a shell."]}, "run_times": ["HSE06 single point, with a search for lower states, in our DFT code, 2 runs (48 atoms): 123 to 807 s each on 8 vCPUs (AMD EPYC, Intel Xeon).", "HSE06 relaxation, with a search for lower states, in our DFT code, 13 runs (48 atoms): 126 to 4,205 s each on 8 vCPUs (AMD EPYC, Intel Xeon).", "HSE06 band edges of the host in our DFT code (4 atoms): 13 s on 16 vCPUs (Intel Xeon).", "HSE06 relaxation of the host's own cell in our DFT code (4 atoms): 55 s on 8 vCPUs (Intel Xeon).", "DD-RSH-CAM single point, with a search for lower states, in our DFT code, 2 runs (48 atoms): 430 to 1,621 s each on 8 vCPUs (Intel Xeon).", "DD-RSH-CAM relaxation, with a search for lower states, in our DFT code, 13 runs (48 atoms): 306 to 7,149 s each on 8 vCPUs (AMD EPYC, Intel Xeon).", "DD-RSH-CAM band edges of the host in our DFT code (4 atoms): 105 s on 16 vCPUs (Intel Xeon).", "DD-RSH-CAM relaxation of the host's own cell in our DFT code (4 atoms): 51 s on 8 vCPUs (Intel Xeon).", "HSE06 single point of a reference in our DFT code, 2 runs (2 atoms): 20 to 24 s each on 8 vCPUs (AMD EPYC).", "r²SCAN+rVV10 single point, with a search for lower states, in our DFT code, 5 runs (48 atoms): 43 to 471 s each on 8 vCPUs (AMD EPYC, Intel Xeon).", "r²SCAN+rVV10 single point of a reference in our DFT code, 2 runs (2 atoms): 4 to 6 s each on 8 vCPUs (AMD EPYC).", "G₀W₀ of the host in our DFT code (4 atoms): 16 s on 16 vCPUs (AMD EPYC).", "G₀W₀ of a doped supercell in our DFT code (48 atoms): 109 s on 16 vCPUs (Intel Xeon)."]}